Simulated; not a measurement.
{"formula": "Cd4Te3Se", "space_group": "R3m", "property": "point defect", "of": {"defect": "Se on Cd's site", "site": ["Cd", "3a", 0, 0, 0.7424]}, "method": {"name": "r²SCAN+rVV10 supercell at one k-point, searched from several starting structures in PBEsol, corrected for its size, and set against HSE06's band edges", "program": "VASP 6.6.1, with our DFT code for the band edges and the permittivity, and pydefect 0.10.1 for the correction", "known_error": "This sort of defect wasn't checked systematically, but donors' levels deeper than 0.1 eV were 0.4 eV from measured ones on average, and anion vacancies' 0.6 eV; formation energies were 0.5 eV off for Schottky and Frenkel pairs, nearly all in halides, and a like calculation of neutral oxygen vacancies was 0.8 eV off."}, "notes": ["Charges from +4 to 0 were calculated, in a supercell of 56 atoms whose images lie 12.0 Å apart. There, at one mean-value k-point, away from Γ, VASP relaxed 19 defect structures with PBEsol, and then, with r²SCAN+rVV10, the best at each charge that the defect held. A relaxation stops, often at its first step in the second functional, once it is predicted to gain under 4 meV more in the first or 8 meV in the second, and that gain is counted. One that runs out of steps may have up to 50 meV left. The size correction (after Kumagai and Oba) uses a static permittivity of 10.5 to 10.6 by axis. Of three sites it is on the one that is lowest at a charge of +4, by 0.43 and 0.52 eV in PBEsol. Its other charges were started only there, and on another site its levels may differ. Of the four sites that Cd has, only three were calculated.", "The remaining notes are on the crystal's structure and ground state.", "Without spin–orbit coupling, a narrow gap in r²SCAN+rVV10 of a compound of Sb, Te, Hg or Tl can be too wide as well as too narrow.", "With spin–orbit coupling a gap in r²SCAN+rVV10 is usually too narrow, so it needn't be nearer the real one than the gap without."], "caution": "Some of these results are doubtful; see the notes after them.", "values": {"host_band_gap_eV": 1.19, "stable_charges": [1, 0], "further_charges_may_be_stable": true, "transition_levels": [{"charges": "+1/0", "above_valence_band_eV": 0.16, "below_conduction_band_eV": 1.03}], "formation_energy_with_fermi_level_at_valence_band_top_eV": {"+2": 1.81, "+1": 1.74, "0": 1.9}, "formation_energy_with_fermi_level_in_mid_gap_eV": 1.9, "growth_for_these_energies": {"favours_the_defect": "most", "chemical_potentials_from_elements_at_0_K_eV": {"Se": -0.42, "Cd": -1.03}, "in_equilibrium_with": ["the phases into which the crystal would decompose, in its place", "elemental Te", "solid CdSe from the Materials Project"]}, "opposite_growth": {"chemical_potentials_from_elements_at_0_K_eV": {"Se": -1.45, "Cd": 0.0}, "in_equilibrium_with": ["the phases into which the crystal would decompose, in its place", "elemental Cd", "solid CdTe from the Materials Project"], "adds_to_formation_energy_eV": 2.07}, "unpaired_electrons": {"+1": 1, "0": 0}, "capture_of_a_carrier": {"charge_before": 1, "captures": "electron", "zero_phonon_line_eV": 1.03, "relaxation_energy_eV": 0.53, "mean_phonon_energy_meV": 16, "huang_rhys_factor": null, "classical_barrier_to_nonradiative_capture_eV": 0.12, "emission_peak_if_radiative_eV": 0.5, "emission_width_at_300_K_eV": 0.4}}, "structure": {"cell": {"a": 4.536, "c": 44.43}, "sites": [["Cd", "3a", 0, 0, 0], ["Cd", "3a", 0, 0, 0.2473], ["Cd", "3a", 0, 0, 0.4948], ["Cd", "3a", 0, 0, 0.7424], ["Te", "3a", 0, 0, 0.184], ["Te", "3a", 0, 0, 0.4315], ["Te", "3a", 0, 0, 0.9364], ["Se", "3a", 0, 0, 0.6829]], "relaxed_in": "r²SCAN+rVV10", "starting_structure": "a calculated one from the Alexandria database"}, "ground_state": {"method": "r²SCAN+rVV10", "program": "our DFT code", "energy_above_hull_meV_per_atom": 14, "magnetic_order": "none"}, "notes_on_the_results": {"notes": ["Aligned by the mean electrostatic potential, HSE06's valence-band top lies 0.22 eV below r²SCAN+rVV10's, and its conduction-band bottom 0.21 eV above r²SCAN+rVV10's, whose gap is 0.76 eV with the supercell's settings. These values leave out spin–orbit coupling, which narrows the ground state's gap by 0.26 eV. Unless it is said below, a deep level stays put while those edges move, so its depth changes by that edge's shift.", "At a charge of +1, with one unpaired electron and 75% of the atoms' spin on one Te and one Se, it has 1 Se at 2.60 Å and 3 Te at 2.75 to 3.26 Å, where Cd had 1 Se at 2.64 Å and 3 Te at 2.80 Å, and lies 0.6 Å off the site. At a charge of 0, it has 3 Te at 2.74 to 2.77 Å, where Cd had 1 Se at 2.64 Å and 3 Te at 2.80 Å (of which 1 Se is now 3.55 Å away), and lies 1.1 Å off the site.", "At a charge of +2 it or the atoms near it can rearrange, but the best such structure that was found misses being stable by 0.08 eV where it comes nearest: it has 1 Se at 2.61 Å and 3 Te at 2.77 to 2.85 Å, where Cd had 1 Se at 2.64 Å and 3 Te at 2.80 Å.", "These energies put the crystal 14 meV per atom above its competing phases of other formulas, which is within the functional's error, so it is taken as level with them, which narrows the chemical potentials' range or fixes them.", "At a charge of +1 the defect can capture an electron from the conduction-band bottom, which frees 1.03 eV. The atoms then move, by 14.1 amu^½ Å in mass-weighted distance, and give 0.53 eV to phonons, so the emission peaks at 0.50 eV. Of that relaxation, 0.07 eV is the correction for the cell's size, mostly for the ions' polarisation beyond it. The motion and its forces are only those within the cell. By the forces that set off that motion, the phonons' mean energy is 16 meV, and so the Huang–Rhys factor is 33. That makes the band 0.22 eV wide at half its height in the cold, and 0.40 eV at 300 K. The two states' parabolas cross 0.12 eV up, which is the classical barrier to capture without light. Any error in HSE06's gap passes into these energies. Stiff modes rule the phonons' mean energy, and far softer ones the atoms' motion, so that Huang–Rhys factor can't be trusted. In our tests in GaN, this method's emission peaks were 0.15 to 0.9 eV too low.", "No run was made at a negative charge, since the search stops where PBEsol shows no level of the defect's own for more electrons, so such a state isn't ruled out.", "The level (+1/0) lies inside r²SCAN's own valence band, and would leave the gap if it moved with that edge to HSE06's. Places off the site weren't searched at a charge of +4, and so small an ion may lie lower at one. Only the nearest neighbours are listed, so longer bonds may be left out.", "The remaining notes are on the crystal's structure and ground state.", "Another structure of this formula, one from the Materials Project in space group Pmm2, lies 6 meV per atom below the crystal."]}, "run_times": {"this_property": ["Our DFT code, r²SCAN single point, 2 runs (8 atoms): 11 s (49 k-points) and 16 s (128 k-points) on 4 vCPUs (AMD EPYC).", "Our DFT code, r²SCAN single point with band energies, 3 runs (8 atoms, 100 k-points): from 12 s (bands at 3 k-points) to 24 s (bands at 59 k-points) on 4 vCPUs, summing to 59 s.", "Our DFT code, HSE06 single point (8 atoms, 100 k-points): 95 s on 16 vCPUs (AMD EPYC).", "Our DFT code, r²SCAN DFPT Γ-point phonons, permittivity and Born charges with their ground state (8 atoms, 100 k-points, 675-point k-mesh for the density and further k-points of its own for the field's response): 1.9 min on 16 vCPUs (AMD EPYC).", "pydefect, finite-size charge corrections, 17 runs: 2 to 3 s each on 4 vCPUs, summing to 44 s.", "Its runs, timed or not, include those on the perfect crystal, and any on an element, but not those behind its hull of competing phases."]}}